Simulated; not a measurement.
{"formula": "HfTi2Ir", "space_group": "Immm", "property": "Bader charges", "method": {"name": "r²SCAN, with Bader's analysis of the density", "program": "our DFT code", "known_error": "In our tests on over 100 crystals, our DFT code's and VASP's mean charges of an element differed by 0.01 e in the median, and by about 0.3 e at most, in perchlorates, where our DFT code's match a calculation with all the electrons."}, "notes": ["A Bader charge is not an oxidation state: in a salt it's usually smaller, and in an alloy it also counts how the atoms share the space.", "Our own script averages the atoms' charges, and gives any maximum of the density on a bond between two like atoms of a non-metal or metalloid to those atoms.", "Electrons between the atoms, as in an electride, count as an atom's unless the density has a maximum there.", "The values leave out spin–orbit coupling.", "The remaining notes are on the crystal's structure and ground state.", "r²SCAN can give a metal moments that are too large, or that the real one lacks, and can choose the wrong order."], "values": {"mean_charges_e": {"Hf": 0.9, "Ti": 0.81, "Ir": -2.52}, "mean_basin_volumes_Å3": {"Hf": 16.4, "Ti": 12.8, "Ir": 26.4}}, "structure": {"cell": {"a": 3.26, "b": 4.444, "c": 9.446}, "sites": [["Hf", "2a", 0, 0, 0], ["Ti", "4j", 0.5, 0, 0.2669], ["Ir", "2c", 0.5, 0.5, 0]], "relaxed_in": "r²SCAN", "starting_structure": "a calculated one from the Alexandria database"}, "ground_state": {"method": "r²SCAN", "program": "our DFT code", "energy_above_hull_meV_per_atom": 39, "magnetic_order": "antiferromagnetic"}, "run_times": {"this_property": ["Our DFT code, r²SCAN single point with Bader charges (8 atoms, 1,536 k-points, spin-polarised): 49 s on 16 vCPUs (AMD EPYC)."]}}